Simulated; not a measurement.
{"formula": "C10H16B2Cl6P2", "space_group": "Cmc2_1", "property": "electric field gradients and quadrupole couplings", "method": {"name": "r²SCAN+rVV10", "program": "dft", "known_error": "In our tests on 74 crystals, 83 quadrupole couplings of various elements lay typically 10% from the measured ones, and within 25% four times in five, though small ones can be far off."}, "notes": ["The gradients are for atoms at rest. Vzz is the tensor's principal value of largest size. A coupling is the size of eQVzz/h, for the isotope's tabulated quadrupole moment Q (Stone, IAEA, INDC(NDS)-0833, 2021). A site's number counts its element's sites in the structure's order.", "Our tests had no ²H. Where water or a CH₃, NH₃ or NH₄ group turns, a measured coupling is an average, and can be far smaller.", "The remaining notes are on the crystal's structure and ground state.", "In a crystal of molecules, the gap in r²SCAN+rVV10 was typically 35 to 45% narrower than by G₀W₀ in our tests."], "caution": "Some of these results are doubtful; see the notes after them.", "structure": {"cell": {"a": 10.219, "b": 13.311, "c": 13.655}, "sites": [["C", "8b", 0.0686, 0.1174, 0], ["C", "8b", 0.0681, 0.2543, 0.1144], ["C", "8b", 0.137, 0.1862, 0.0573], ["C", "8b", 0.2208, 0.068, 0.506], ["C", "8b", 0.2225, 0.4179, 0.3585], ["H", "8b", 0.121, 0.3069, 0.1601], ["H", "8b", 0.1453, 0.1068, 0.548], ["H", "8b", 0.1522, 0.3851, 0.4097], ["H", "8b", 0.174, 0.4745, 0.3136], ["H", "8b", 0.2112, 0.4694, 0.0557], ["H", "8b", 0.2431, 0.1864, 0.0587], ["H", "8b", 0.2365, 0.1408, 0.8121], ["H", "8b", 0.2264, 0.3775, 0.9611], ["B", "4a", 0, 0.0303, 0.3487], ["B", "4a", 0, 0.3539, 0.6957], ["P", "8b", 0.148, 0.0236, 0.9263], ["Cl", "4a", 0, 0.0287, 0.7269], ["Cl", "4a", 0, 0.168, 0.3486], ["Cl", "4a", 0, 0.2828, 0.5779], ["Cl", "4a", 0, 0.491, 0.6656], ["Cl", "8b", 0.1491, 0.3231, 0.7668]], "relaxed_in": "r²SCAN+rVV10", "starting_structure": "a measured one from the Crystallography Open Database"}, "values": {"sites": {"C1": {"Vzz_1e21_V_per_m2": 2.02, "asymmetry": 0.66}, "C2": {"Vzz_1e21_V_per_m2": 3.44, "asymmetry": 0.05}, "C3": {"Vzz_1e21_V_per_m2": 3.18, "asymmetry": 0.16}, "C4": {"Vzz_1e21_V_per_m2": 1.24, "asymmetry": 0.07}, "C5": {"Vzz_1e21_V_per_m2": 1.36, "asymmetry": 0.32}, "H1": {"Vzz_1e21_V_per_m2": 2.88, "asymmetry": 0.05, "isotope": "2H", "quadrupole_coupling_size_MHz": 0.199, "highest_NQR_line_MHz": 0.152}, "H2": {"Vzz_1e21_V_per_m2": 2.77, "asymmetry": 0.03, "isotope": "2H", "quadrupole_coupling_size_MHz": 0.192, "highest_NQR_line_MHz": 0.145}, "H3": {"Vzz_1e21_V_per_m2": 2.76, "asymmetry": 0.02, "isotope": "2H", "quadrupole_coupling_size_MHz": 0.19, "highest_NQR_line_MHz": 0.144}, "H4": {"Vzz_1e21_V_per_m2": 2.73, "asymmetry": 0.01, "isotope": "2H", "quadrupole_coupling_size_MHz": 0.189, "highest_NQR_line_MHz": 0.142}, "H5": {"Vzz_1e21_V_per_m2": 2.72, "asymmetry": 0.02, "isotope": "2H", "quadrupole_coupling_size_MHz": 0.188, "highest_NQR_line_MHz": 0.142}, "H6": {"Vzz_1e21_V_per_m2": 2.78, "asymmetry": 0.07, "isotope": "2H", "quadrupole_coupling_size_MHz": 0.192, "highest_NQR_line_MHz": 0.147}, "H7": {"Vzz_1e21_V_per_m2": 2.75, "asymmetry": 0.02, "isotope": "2H", "quadrupole_coupling_size_MHz": 0.19, "highest_NQR_line_MHz": 0.144}, "H8": {"Vzz_1e21_V_per_m2": 2.76, "asymmetry": 0.02, "isotope": "2H", "quadrupole_coupling_size_MHz": 0.191, "highest_NQR_line_MHz": 0.144}, "B1": {"Vzz_1e21_V_per_m2": 0.65, "asymmetry": 0.91, "isotope": "11B", "quadrupole_coupling_size_MHz": 0.643, "highest_NQR_line_MHz": 0.363}, "B2": {"Vzz_1e21_V_per_m2": 0.129, "asymmetry": 0.62, "isotope": "11B", "quadrupole_coupling_size_MHz": 0.127, "highest_NQR_line_MHz": 0.067}, "P": {"Vzz_1e21_V_per_m2": -4.04, "asymmetry": 0.44}, "Cl1": {"Vzz_1e21_V_per_m2": 23.2, "asymmetry": 0.05, "Vzz_axis": "towards a neighbouring B", "isotope": "35Cl", "quadrupole_coupling_size_MHz": 45.8, "highest_NQR_line_MHz": 22.9}, "Cl2": {"Vzz_1e21_V_per_m2": 23.3, "asymmetry": 0.01, "Vzz_axis": "along b (towards a neighbouring B)", "isotope": "35Cl", "quadrupole_coupling_size_MHz": 45.9, "highest_NQR_line_MHz": 23.0}, "Cl3": {"Vzz_1e21_V_per_m2": 21.1, "asymmetry": 0.02, "Vzz_axis": "towards a neighbouring B", "isotope": "35Cl", "quadrupole_coupling_size_MHz": 41.7, "highest_NQR_line_MHz": 20.8}, "Cl4": {"Vzz_1e21_V_per_m2": 21.1, "asymmetry": 0.01, "Vzz_axis": "towards a neighbouring B", "isotope": "35Cl", "quadrupole_coupling_size_MHz": 41.8, "highest_NQR_line_MHz": 20.9}, "Cl5": {"Vzz_1e21_V_per_m2": 22.0, "asymmetry": 0.05, "Vzz_axis": "towards a neighbouring B", "isotope": "35Cl", "quadrupole_coupling_size_MHz": 43.4, "highest_NQR_line_MHz": 21.7}}}, "ground_state": {"method": "r²SCAN+rVV10", "program": "dft", "energy_above_hull_meV_per_atom": 35, "magnetic_order": "none"}, "notes_on_the_results": {"notes": ["By Löwdin's projections, Cl1's p orbital along the axis of Vzz holds 1.48 electrons, and the two across it 1.92 each on average; Cl2's p orbital along the axis of Vzz holds 1.48 electrons, and the two across it 1.92 each on average; Cl5's p orbital along the axis of Vzz holds 1.49 electrons, and the two across it 1.92 each on average. These counts move charge from anions to cations, so they compare only between sites with like neighbours, and to about 0.03 electron. In our tests such counts followed large changes of a gradient, but not always those of about 10%.", "Where the asymmetry is near 1, Vzz's sign and axis say little."]}, "run_times": {"this_property": ["r²SCAN+rVV10 single point with electric field gradients (72 atoms, 48 k-points): 36 s on 16 vCPUs (Intel Xeon).", "r²SCAN+rVV10 single point (72 atoms, 48 k-points): 47 s on 16 vCPUs (Intel Xeon).", "Together these used 22 vCPU-minutes."]}}